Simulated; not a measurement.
{"formula": "YVO4", "space_group": "I4_1/amd", "property": "the electronic and static permittivities, Born charges and optical vibrations at Γ", "method": {"name": "the dielectric response, starting from the crystal as relaxed in LDA", "program": "our DFT code", "run_in": "LDA", "as_run": ["Our DFT code calculated the response to a field and the vibrations at Γ by perturbation theory in LDA, for the relaxed crystal."], "by_quantity": ["birefringence: LDA, of the electrons alone, at long wavelengths; in size", "refractive index: LDA, of the electrons alone, at long wavelengths"], "in_general": "Perturbation theory gives the electronic permittivity and, except in most magnets, the Born charges. Where it can't take the ground state's functional, another stands in. Harmonic vibrations give the ions' part. Against measurements, r²SCAN's electronic permittivity was typically 5% off (HSE06's 2%), at worst 31% high or 66% low, and the top frequency 3%. Across 120 crystals, r²SCAN's static permittivity was typically 4% off below 20, and 21% above. Our DFT code gives the electrons' response and force constants. A repeat uses VASP. Our own scripts take slopes where runs give only forces or Berry phases, impose symmetry and sum rules, find the modes, and apply Gonze and Lee's formulas."}, "notes": ["Our DFT code calculated the response to a field and the vibrations at Γ by perturbation theory in LDA, for the relaxed crystal."], "values": {"electronic_permittivity": 4.35, "static_permittivity": 10.9, "refractive_index": 2.085, "birefringence": 0.208, "lowest_optical_vibration_at_Γ_in_cm⁻¹": 80, "highest_vibration_at_Γ_without_the_longitudinal_shift_in_cm⁻¹": 921, "highest_vibration_at_Γ_with_the_longitudinal_shift_in_cm⁻¹": 974}, "structure": {"origin_choice": 2, "cell": {"a": 7.036, "c": 6.186}, "sites": [["Y", "4a", 0, 0.75, 0.125], ["V", "4b", 0, 0.25, 0.375], ["O", "16h", 0, 0.065, 0.1996]], "relaxed_in": "LDA", "starting_structure": "a measured one from the Crystallography Open Database"}, "notes_on_the_results": {"notes": ["Electronic permittivity ε∞, with the ions held: 4.05 in the plane of a and b and 4.93 along c, with a mean of 4.35. Well below the gap and above the vibrations, the mean gives a refractive index of 2.085, and the birefringence is 0.208, with the higher index for a field along c.", "Born charges in e, as means over directions: Y +4.37, V +3.78 (principal values +3.32, +3.32 and +4.70), O −2.04 (principal values −3.89, −1.46 and −0.77).", "Static permittivity, with the ions free and the cell held: 9.22 in the plane of a and b and 14.4 along c, with a mean of 10.9. Of the 6.60 that the ions add to the mean, 2.62 comes from the vibration at 247 cm⁻¹ (kinetic energy 52% Y and 43% O), 1.40 from that at 198 cm⁻¹ (47% O, 31% Y and 22% V) and 1.04 from that at 269 cm⁻¹ (79% O and 21% Y). The polar vibrations' mean frequency, weighted by what each adds and taken over inverse squares, is 262 cm⁻¹.", "Optical vibrations at Γ, without the longitudinal shift, run from 80 to 921 cm⁻¹, and number 33. The lowest one's kinetic energy is 100% O, and the highest one's 100% O. With the field that a long polar wave brings, the highest frequency in any direction is 974 cm⁻¹, and that vibration's kinetic energy is 67% O and 33% V."]}, "run_times": {"this_calculation": ["Our DFT code, LDA DFPT Γ-point phonons, permittivity and Born charges with their ground state (12 atoms, 5×5×5 k-mesh, 6×6×6 k-mesh for the field's response in a reduced basis): 50 s on 16 vCPUs (AMD EPYC)."]}}